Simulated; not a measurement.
{"step": "Ir(acac)3* + H* → Ir(acac)2* + Hacac*", "abbreviations": {"Hacac": "acetylacetone (enol), C5H8O2", "acac": "acetylacetonate, C5H7O2"}, "face": "IrAl(110)", "about": "Part of a network of reactions for the thermal atomic layer deposition of IrAl on itself. The slab was cut from the crystal at rev-vdW-DF2's lattice (a = 3.006 Å), and is 6.5 Å thick, with its lowest 50% of atoms held and Al and Ir outermost. In rev-vdW-DF2 it had the lowest surface energy, by only 1 to 3%, of 8 endings of 5 low-index faces that aren't polar, each in its smallest cell, at chemical potentials midway between those of the film's equilibria with its two neighbouring solids. In rev-vdW-DF2's tests of this slab with Cl, CO and an adatom, a finer k-mesh than the energies' moved an energy of adsorption by up to 0.04 eV (2.2%), a wider cell (where the site was the same) by 0.02 eV (1.0%), and more held layers by 0.08 eV (4.1%), where the percentages are of those energies' mean size.", "method": "Plane-wave PAW DFT in our DFT code. rev-vdW-DF2 made the structures and vibrations, from starts that learned potentials proposed, and r²SCAN+rVV10, optB88-vdW and RPBE are single points on those structures. optB88-vdW is close kin to rev-vdW-DF2, so their agreement shows little, and RPBE has no dispersion, so it binds large fragments too weakly. A star marks what is adsorbed. Each fragment is alone in its cell on a clean face, where a film that grows is crowded and rough. Energies are electronic, with no zero-point energy unless they say so. The slab is Al56Ir56, with its lowest 56 atoms held, in a cell of 1.79 nm² by 27.5 Å, with a dipole correction. Its k-mesh is 2×2 shifted for structures and 2×2 shifted for energies, which are extrapolated from a Gaussian smearing of 0.2 eV. Each energy had a search for lower electronic states. rev-vdW-DF2's also tested for a magnet, and the other methods have spin only where it found one. Wavenumbers are with the slab held still, so by the reduced mass the stretch of a bond to one of its atoms is too low, by up to about half where that atom is much the lighter. Reactants and products are each at their lowest found, and apart, from runs that aren't among those timed here. For a metal complex that any cycle doses, a whole silane, H2, O2, O3 and N2O, that is only among the forms in which it lands from the gas. Atoms count as bonded within 1.22 times the sum of their covalent radii plus 0.1 Å, and hollows of different stacking aren't told apart.", "search": "The learned potential PET-MAD began 64 scans, and refined the lowest. Another learned potential climbed from 32 copies of the lowest tops. A second search began from a low pose of Ir(acac)3* that DFT had relaxed. DFT tried 3 of the lowest paths, and a lower one may exist. Moves between sites and conformers are taken to be faster than the step. One calculator jumped between all these structures, which is the likely cause of any warning on its trajectory's energy.", "known_errors": ["Against 15 barriers of small molecules on Ru, Rh, Ir and NiAl, derived from measurements (three are those of functionals that match molecular beams, one of them RPBE), the mean absolute error was 0.41 eV (46% of the mean size) in rev-vdW-DF2, 0.50 (55%) in r²SCAN+rVV10, 0.35 (39%) in optB88-vdW and 0.16 (18%) in RPBE. On average rev-vdW-DF2 put the 7 from the gas 0.56 eV (77%) too low, the 5 splittings on the surface 0.29 eV (31%) too low and the 3 recombinations 0.28 eV (22%) too high. In rev-vdW-DF2, 29 differences between them of over 0.2 eV (0.87 on average) were 58% off, and 86% had the right sign. So rev-vdW-DF2 missed our pass mark (0.2 eV and 25%, with differences under 50% off and 85% right in sign). RPBE met it. Trends between faces are barely tested. No measured case had a halogen, a precursor or a large ligand, or was on Mo or a silicide.", "In all 26 whole reactions that were checked against tabulated enthalpies (of metal halides, carbonyls and RuO₄), all four methods put the way from the gaseous precursor to the film too far uphill, by a mean 1.6 to 1.9 eV a molecule (47% to 57% of the mean size). Their spread doesn't show this error, and how it's shared among the steps is unknown.", "A random 162 steps were searched again on PET-MAD alone, about three times as hard and from another seed. In rev-vdW-DF2 its top was over 0.1 eV lower (about 14% of a typical barrier) in 24, and that much higher in 11. Only 10 of the lower ones were converged saddles that lead to the products, and those were at most 0.5 eV lower.", "As a test of the program alone, VASP made r²SCAN+rVV10 single points on the same structures for 1099 steps of smaller fragments without spin. Its barriers differed from our DFT code's by a mean 0.004 eV (0.6% of their mean size), and by at most 0.03."], "outcome": "On the lowest proposed path DFT couldn't converge this step's saddle, so the barrier is only an estimate, which may be too high or too low. The top is no stationary point: DFT relaxed it with its reacting coordinates held where PET-MAD's path was highest, and with springs on any other bond within the adsorbate that was about to part. Its distances from the slab were held too, as a first relaxation slid away from that point or was otherwise unsound. ", "reaction_energy_eV": {"rev-vdW-DF2": -1.52, "r²SCAN+rVV10": -1.33, "optB88-vdW": -1.49, "RPBE": -1.01, "range": "0.51 eV, 38% of their mean size (0.19 eV without RPBE)", "signs": "agree"}, "in_rev-vdW-DF2": {"apart": {"Ir(acac)3*": "C to 1 Ir (×5); O to 1 Al (×2); O to 1 Ir", "H*": "H to 1 Ir", "Ir(acac)2*": "Ir to 1 Ir; O to 1 Al (×3); C to 1 Ir (×3); C to 1 Al and 1 Ir", "Hacac*": "O to 1 Al (×2); C to 1 Ir (×2)"}, "at_the_top": {"bonds_to_the_slab_Å": {"C8–Ir(s)": [2.25], "C10–Ir(s)": [2.13], "O15–Al(s)": [1.91], "H44–Ir(s)": [1.63]}, "own_bonds_Å": {"C2–C6": 1.5, "Ir1–O7": 2.03, "C6–O7": 1.27, "C6–C8": 1.46, "C8–C10": 1.52, "C10–C11": 1.52, "Ir1–O15": 2.04, "C10–O15": 1.46, "C16–C20": 1.5, "Ir1–O21": 2.02, "C20–O21": 1.29, "C20–C22": 1.4, "C22–C24": 1.39, "C24–C25": 1.5, "Ir1–O29": 2.0, "C24–O29": 1.29, "C30–C34": 1.49, "Ir1–O35": 2.2, "C34–O35": 1.31, "C34–C36": 1.39, "C36–C38": 1.39, "C38–C39": 1.51, "Ir1–O43": 2.1, "C38–O43": 1.27}, "bader_charge_e": -0.78, "bader_charges_e": {"Ir1": 1.48, "C2": 0.01, "C6": 0.78, "O7": -1.07, "C8": -0.12, "C10": 0.31, "C11": 0.03, "O15": -1.16, "C16": 0.0, "C20": 0.73, "O21": -1.05, "C22": -0.04, "C24": 0.71, "C25": 0.02, "O29": -1.04, "C30": -0.03, "C34": 0.67, "O35": -1.1, "C36": -0.03, "C38": 0.78, "C39": 0.02, "O43": -1.08}, "work_function_eV": {"clean": 5.18, "with_it": 4.1}, "d_band_centre_of_the_bonded_atoms_when_clean_eV": -1.7, "largest_move_of_a_slab_atom_Å": 0.15}}, "notes": ["Ir(acac)3* is taken as it lands from the gas, with no full bond from its Ir to the slab. A form with one may be much lower, and may be the one in which it lands on another face.", "Whatever has over nine atoms other than H is in a wider cell than the rest. Each energy is taken against its own cell's clean slab."], "run_times": ["a search for a fragment's poses with the learned potential PET-MAD (155 atoms): 2,780 s on 16 vCPUs (Intel Xeon).", "a search for a step's saddles with the learned potential PET-MAD, 2 runs (156 atoms): 6,344 to 8,008 s each on 16 vCPUs (AMD EPYC, Intel Xeon).", "rev-vdW-DF2 search for a saddle and its ends in our DFT code, with the learned potential PET-MAD choosing the steps, 2 runs (156 atoms): 9,091 to 14,559 s each on 16 vCPUs (AMD EPYC, Intel Xeon).", "rev-vdW-DF2 relaxation of a slab in our DFT code (112 atoms): 81 s on 16 vCPUs (AMD EPYC).", "rev-vdW-DF2 single point on a slab in our DFT code, with a search for lower electronic states, 3 runs (112 to 156 atoms): 55 to 534 s each on 16 vCPUs (AMD EPYC).", "r²SCAN+rVV10 single point on a slab in our DFT code, with a search for lower electronic states, 2 runs (112 to 156 atoms): 202 to 244 s each on 16 vCPUs (AMD EPYC).", "optB88-vdW single point on a slab in our DFT code, with a search for lower electronic states, 2 runs (112 to 156 atoms): 88 to 113 s each on 16 vCPUs (AMD EPYC).", "RPBE single point on a slab in our DFT code, with a search for lower electronic states, 2 runs (112 to 156 atoms): 48 to 181 s each on 16 vCPUs (AMD EPYC, Intel Xeon).", "searches for saddles and their ends with a learned potential, and not DFT (156 atoms): 17 s on one shared H100.", "rev-vdW-DF2 relaxation of a held top in our DFT code, with the learned potential PET-MAD choosing the steps, 2 runs (156 atoms): 252 to 445 s each on 16 vCPUs (AMD EPYC, Intel Xeon).", "rev-vdW-DF2 force constants of an adsorbate by finite differences in our DFT code, 8 runs (156 atoms): 866 to 4,729 s each on 16 vCPUs (AMD EPYC, Intel Xeon)."]}